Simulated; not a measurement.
{"series": "Wurtzites with 4 B on cation sites, in a cell of 48 formula units, as a film at +2% strain", "what_changes": "the host", "about": "These values are gathered from the members' own records, and the series may have further members that aren't given here. A pair of members is compared in the methods that have both. The methods disagree on it if two put it in opposite orders, each by more than any stated margin, and it's otherwise too close to tell if one is within that margin. Signs are counted likewise. A percentage is null where the mean size is within the margin. Agreement between methods doesn't show that they're right.", "quantities": [{"quantity": "the wurtzite phase's gap, in eV", "methods_and_checks": ["DFT, from structures that the learned potential PET-MAD proposed. Each semilocal functional has its own relaxations, and any other method is a single point on those of r²SCAN+rVV10. A film is a bulk cell, strained from its own composition's stress-free wurtzite phase. The gap counts a defect's level. The nearest checks against measurements follow. The HSE06 gap, against AlScN, AlBN, AlYN and ZnMgO films: 12% off on 13 values (mark 10%); the changes are 39% off; 7 of 8 go the right way. This missed our marks."], "members": [{"member": "AlN", "r²SCAN+rVV10": 4.54, "r²SCAN": 4.56, "PBEsol": 3.79, "LDA": 4.07, "HSE06": 5.3}, {"member": "GaN", "r²SCAN+rVV10": 2.36, "r²SCAN": 2.35, "PBEsol": 1.9, "LDA": 2.14, "HSE06": 3.25}, {"member": "Al0.75Sc0.25N", "r²SCAN+rVV10": 2.34, "r²SCAN": 2.37, "PBEsol": 1.97, "LDA": 1.92, "HSE06": 3.18}, {"member": "Al0.67Sc0.33N", "r²SCAN+rVV10": 2.59, "r²SCAN": 2.62, "PBEsol": 2.12, "LDA": 2.06, "HSE06": 3.44}], "agreement": {"margin": 0.03, "all methods": {"on_each_member's_sign": {"agree": 4, "disagree": 0}, "on_each_pair's_order": {"agree": 4, "disagree": 2}}, "r²SCAN against r²SCAN+rVV10": {"on_each_member's_sign": {"agree": 4, "disagree": 0}, "on_each_pair's_order": {"agree": 5, "disagree": 0, "too_close_to_tell": 1}, "mean_difference": 0.0175, "mean_absolute_difference_as_percent_of_the_mean_size": 0.8, "mean_absolute_difference_in_changes_between_members_as_percent_of_their_mean_size": 1.9}, "PBEsol against r²SCAN+rVV10": {"on_each_member's_sign": {"agree": 4, "disagree": 0}, "on_each_pair's_order": {"agree": 5, "disagree": 0, "too_close_to_tell": 1}, "mean_difference": -0.512, "mean_absolute_difference_as_percent_of_the_mean_size": 17.3, "mean_absolute_difference_in_changes_between_members_as_percent_of_their_mean_size": 16.8}, "LDA against r²SCAN+rVV10": {"on_each_member's_sign": {"agree": 4, "disagree": 0}, "on_each_pair's_order": {"agree": 4, "disagree": 1, "too_close_to_tell": 1}, "mean_difference": -0.41, "mean_absolute_difference_as_percent_of_the_mean_size": 13.9, "mean_absolute_difference_in_changes_between_members_as_percent_of_their_mean_size": 14.3}, "HSE06 against r²SCAN+rVV10": {"on_each_member's_sign": {"agree": 4, "disagree": 0}, "on_each_pair's_order": {"agree": 5, "disagree": 0, "too_close_to_tell": 1}, "mean_difference": 0.835, "mean_absolute_difference_as_percent_of_the_mean_size": 28.2, "mean_absolute_difference_in_changes_between_members_as_percent_of_their_mean_size": 5.9}}}, {"quantity": "the barrier to uniform reversal by the layered hexagonal structure, in meV per formula unit", "methods_and_checks": ["DFT, from structures that the learned potential PET-MAD proposed. Each semilocal functional has its own relaxations, and any other method is a single point on those of r²SCAN+rVV10. A film is a bulk cell, strained from its own composition's stress-free wurtzite phase. A barrier is its top over the starting state, so it leaves out the larger climb from any lower structure on the way. Barriers have no measured values. The nearest checks against measurements follow, for r²SCAN+rVV10. The steepest slope of a uniform reversal's energy against its polarisation, in stress-free cells, against alloy films' coercive fields: 4.0 times as large on 9 values (mark 50%). This missed our marks. In clamped AlScN it's 6 times. Films switch by nuclei and moving walls. That slope's relative changes, against those of coercive fields: the changes are 39% off; 12 of 14 go the right way. This met our marks."], "members": [{"member": "AlN", "r²SCAN+rVV10": 286.0, "r²SCAN": 289.7, "PBEsol": 261.6, "LDA": 267.6, "HSE06": 283.8}, {"member": "GaN", "r²SCAN+rVV10": 416.2, "r²SCAN": 409.8, "PBEsol": 403.1, "LDA": 425.5, "HSE06": 414.9}, {"member": "Al0.75Sc0.25N", "r²SCAN+rVV10": 141.7, "r²SCAN": 152.3, "PBEsol": 108.9, "LDA": 102.1, "HSE06": 144.4}, {"member": "Al0.67Sc0.33N", "note": "No value, as the reversed state had 4 of its 24 columns turn back."}], "agreement": {"margin": 2.0, "all methods": {"on_each_member's_sign": {"agree": 3, "disagree": 0}, "on_each_pair's_order": {"agree": 3, "disagree": 0}}, "r²SCAN against r²SCAN+rVV10": {"on_each_member's_sign": {"agree": 3, "disagree": 0}, "on_each_pair's_order": {"agree": 3, "disagree": 0}, "mean_difference": 2.63, "mean_absolute_difference_as_percent_of_the_mean_size": 2.5, "mean_absolute_difference_in_changes_between_members_as_percent_of_their_mean_size": 6.2}, "PBEsol against r²SCAN+rVV10": {"on_each_member's_sign": {"agree": 3, "disagree": 0}, "on_each_pair's_order": {"agree": 3, "disagree": 0}, "mean_difference": -23.4, "mean_absolute_difference_as_percent_of_the_mean_size": 8.3, "mean_absolute_difference_in_changes_between_members_as_percent_of_their_mean_size": 7.2}, "LDA against r²SCAN+rVV10": {"on_each_member's_sign": {"agree": 3, "disagree": 0}, "on_each_pair's_order": {"agree": 3, "disagree": 0}, "mean_difference": -16.2, "mean_absolute_difference_as_percent_of_the_mean_size": 8.0, "mean_absolute_difference_in_changes_between_members_as_percent_of_their_mean_size": 17.8}, "HSE06 against r²SCAN+rVV10": {"on_each_member's_sign": {"agree": 3, "disagree": 0}, "on_each_pair's_order": {"agree": 3, "disagree": 0}, "mean_difference": -0.267, "mean_absolute_difference_as_percent_of_the_mean_size": 0.7, "mean_absolute_difference_in_changes_between_members_as_percent_of_their_mean_size": 1.8}}}, {"quantity": "the barrier on the lowest free path found, in meV per formula unit", "methods_and_checks": ["DFT, from structures that the learned potential PET-MAD proposed. Each semilocal functional has its own relaxations, and any other method is a single point on those of r²SCAN+rVV10. A film is a bulk cell, strained from its own composition's stress-free wurtzite phase. A barrier is its top over the starting state, so it leaves out the larger climb from any lower structure on the way. On a free path the rows of atoms needn't reverse in step, so its barrier depends on the cell's size. The main method is r²SCAN+rVV10. The other methods have only the saddle that is highest in the main one. Barriers have no measured values. The nearest checks against measurements follow, for r²SCAN+rVV10. The steepest slope of a uniform reversal's energy against its polarisation, in stress-free cells, against alloy films' coercive fields: 4.0 times as large on 9 values (mark 50%). This missed our marks. In clamped AlScN it's 6 times. Films switch by nuclei and moving walls. That slope's relative changes, against those of coercive fields: the changes are 39% off; 12 of 14 go the right way. This met our marks."], "members": [{"member": "AlN", "r²SCAN+rVV10": 78.4, "r²SCAN": 74.9, "PBEsol": 76.8, "LDA": 80.2, "HSE06": 75.4}, {"member": "GaN", "r²SCAN+rVV10": 106.3, "r²SCAN": 100.8, "PBEsol": 99.9, "LDA": 107.1, "HSE06": 98.5}, {"member": "Al0.75Sc0.25N", "r²SCAN+rVV10": 55.0, "r²SCAN": 55.4, "PBEsol": 44.0, "LDA": 38.4, "HSE06": 54.3}, {"member": "Al0.67Sc0.33N", "note": "No value, for a reason that its own record gives."}], "agreement": {"margin": 2.0, "all methods": {"on_each_member's_sign": {"agree": 3, "disagree": 0}, "on_each_pair's_order": {"agree": 3, "disagree": 0}}, "r²SCAN against r²SCAN+rVV10": {"on_each_member's_sign": {"agree": 3, "disagree": 0}, "on_each_pair's_order": {"agree": 3, "disagree": 0}, "mean_difference": -2.87, "mean_absolute_difference_as_percent_of_the_mean_size": 3.9, "mean_absolute_difference_in_changes_between_members_as_percent_of_their_mean_size": 11.5}, "PBEsol against r²SCAN+rVV10": {"on_each_member's_sign": {"agree": 3, "disagree": 0}, "on_each_pair's_order": {"agree": 3, "disagree": 0}, "mean_difference": -6.33, "mean_absolute_difference_as_percent_of_the_mean_size": 7.9, "mean_absolute_difference_in_changes_between_members_as_percent_of_their_mean_size": 18.3}, "LDA against r²SCAN+rVV10": {"on_each_member's_sign": {"agree": 3, "disagree": 0}, "on_each_pair's_order": {"agree": 3, "disagree": 0}, "mean_difference": -4.67, "mean_absolute_difference_as_percent_of_the_mean_size": 8.0, "mean_absolute_difference_in_changes_between_members_as_percent_of_their_mean_size": 35.9}, "HSE06 against r²SCAN+rVV10": {"on_each_member's_sign": {"agree": 3, "disagree": 0}, "on_each_pair's_order": {"agree": 3, "disagree": 0}, "mean_difference": -3.83, "mean_absolute_difference_as_percent_of_the_mean_size": 4.8, "mean_absolute_difference_in_changes_between_members_as_percent_of_their_mean_size": 13.8}}}, {"quantity": "the polarisation that reverses by the layered hexagonal structure, in μC/cm²", "methods_and_checks": ["DFT, from structures that the learned potential PET-MAD proposed. Each semilocal functional has its own relaxations, and any other method is a single point on those of r²SCAN+rVV10. A film is a bulk cell, strained from its own composition's stress-free wurtzite phase. The nearest checks against measurements follow, for r²SCAN+rVV10. The polarisation, against the remanent one of AlScN, AlBN, AlYN, AlGdN, GaScN and ZnMgO films: 7% off on 15 values (mark 10%); the changes are 37% off; 6 of 6 go the right way. This met our marks."], "members": [{"member": "AlN", "r²SCAN+rVV10": 129.7, "r²SCAN": 129.6, "PBEsol": 128.0, "LDA": 129.9}, {"member": "GaN", "r²SCAN+rVV10": 131.1, "r²SCAN": 130.6, "PBEsol": 130.7, "LDA": 133.3}, {"member": "Al0.75Sc0.25N", "r²SCAN+rVV10": 110.0, "r²SCAN": 110.7, "PBEsol": 107.8, "LDA": 108.2}, {"member": "Al0.67Sc0.33N", "note": "No value, as the reversed state had 4 of its 24 columns turn back."}], "agreement": {"margin": 0.3, "all methods": {"on_each_member's_sign": {"agree": 3, "disagree": 0}, "on_each_pair's_order": {"agree": 3, "disagree": 0}}, "r²SCAN against r²SCAN+rVV10": {"on_each_member's_sign": {"agree": 3, "disagree": 0}, "on_each_pair's_order": {"agree": 3, "disagree": 0}, "mean_difference": 0.0333, "mean_absolute_difference_as_percent_of_the_mean_size": 0.4, "mean_absolute_difference_in_changes_between_members_as_percent_of_their_mean_size": 5.7}, "PBEsol against r²SCAN+rVV10": {"on_each_member's_sign": {"agree": 3, "disagree": 0}, "on_each_pair's_order": {"agree": 3, "disagree": 0}, "mean_difference": -1.43, "mean_absolute_difference_as_percent_of_the_mean_size": 1.2, "mean_absolute_difference_in_changes_between_members_as_percent_of_their_mean_size": 8.5}, "LDA against r²SCAN+rVV10": {"on_each_member's_sign": {"agree": 3, "disagree": 0}, "on_each_pair's_order": {"agree": 3, "disagree": 0}, "mean_difference": 0.2, "mean_absolute_difference_as_percent_of_the_mean_size": 1.1, "mean_absolute_difference_in_changes_between_members_as_percent_of_their_mean_size": 19.0}}}]}